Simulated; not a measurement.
{"formula": "Pt3ZnB", "space_group": "R-3m", "property": "plasma frequency and Fermi velocity", "method": {"name": "r²SCAN", "program": "The DFT code and BoltzTraP2 26.3.1", "known_error": "In our tests on 28 metals, its plasma frequencies missed the measured ones by 13% in the median and were mostly too high, most of all in the magnets Fe and FeSn, at 1.7 and 2.6 times the measured."}, "notes": ["BoltzTraP2 interpolated the bands from 489 irreducible k-points. The sums over the Fermi surface are at 300 K, without spin–orbit coupling. The plasma frequency is Drude's, unscreened. All electrons are taken to have one mean free path λ, which isn't calculated. Correlations that make electrons heavier are left out."], "structure": {"cell": {"a": 5.532, "c": 16.127}, "sites": [["Pt", "18h", 0.1659, 0.8341, 0.4226], ["Zn", "6c", 0, 0, 0.1089], ["B", "6c", 0, 0, 0.3324]], "relaxed_in": "r²SCAN", "starting_structure": "a calculated one from the Open Quantum Materials Database"}, "values": {"plasma_frequency_eV": 3.59, "rms_fermi_velocity_1e5_m_per_s": 6.35, "resistivity_times_mean_free_path_1e-16_ohm_m2": 25.9, "lowest_plasma_frequency_eV": 2.9, "highest_plasma_frequency_eV": 4.67, "resistivity_times_mean_free_path_along_best_axis_1e-16_ohm_m2": 16.5, "resistivity_times_mean_free_path_along_worst_axis_1e-16_ohm_m2": 36.3}, "ground_state": {"method": "r²SCAN", "program": "dft", "energy_above_hull_meV_per_atom": 0, "magnetic_order": "none"}, "notes_on_the_results": {"notes": ["The plasma frequency is 2.90 eV in the ab plane and 4.67 along c, with a root mean square of 3.59. On their own k-mesh, these sums have 0.17 states per eV and atom at the Fermi level.", "The resistivity times λ is 36.3 × 10⁻¹⁶ Ω m² in the ab plane and 16.5 along c, with a harmonic mean of 25.9."]}, "run_times": {"this_property": ["r²SCAN single point with band energies (10 atoms, 7×7×7 k-mesh, bands at 72 k-points): 17 s on 4 vCPUs (AMD EPYC).", "r²SCAN single point with band energies, 4 runs (10 atoms, 7×7×7 k-mesh): from 9 s (bands at 165 k-points) to 26 s (bands at 320 k-points) on 16 vCPUs, summing to 60 s.", "BoltzTraP2, band interpolation and Boltzmann transport, 3 runs (10 atoms): from 7 s (5 bands, 72 irreducible k-points) to 9 s (5 bands, 489 irreducible k-points) on 4 vCPUs (AMD EPYC), summing to 25 s.", "Together these used 19 vCPU-minutes."]}}